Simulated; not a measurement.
{"formula": "LaPTe", "space_group": "Pnma", "property": "effective masses", "method": {"name": "r²SCAN+rVV10 without spin–orbit coupling or phonons, as the bare bands' conductivity masses, averaged over each edge's carriers at 300 K", "program": "The DFT code and BoltzTraP2 26.3.1", "known_error": "In our tests against HSE06 with spin–orbit coupling, r²SCAN's mean masses were 8% off for the electrons of 12 semiconductors and 13% off for the holes of nine, which were mostly too light."}, "notes": ["A carrier's mass is the harmonic mean over directions.", "The distance to the next band is the least at one k-point, among the states within 0.1 eV of the edge.", "Spin–orbit coupling on its heavy atoms can change the masses markedly.", "Coordinates of k are in the reciprocal axes of the conventional cell.", "The remaining notes are on the crystal's structure and ground state.", "Without spin–orbit coupling, a narrow gap in r²SCAN+rVV10 of a compound of Sb, Te, Hg or Tl can be too wide as well as too narrow."], "caution": "Some of these results are doubtful; see the notes after them.", "values": {"electron_mass_mₑ": 0.88, "electron_masses_by_direction_mₑ": {"along a": 0.5, "along b": 0.73, "along c": 16}, "electron_density_of_states_mass_mₑ": 1.6, "effective_density_of_conduction_states_at_300_K_per_cm3": 5.3e+19, "conduction_bottom_at": "zone-boundary point k = (0.5, 0, 0)", "distance_to_the_next_conduction_band_eV": 0.0, "hole_mass_mₑ": 1.6, "hole_masses_by_direction_mₑ": {"along b": 0.96, "along c": 2.4, "along a": 2.7}, "hole_density_of_states_mass_mₑ": 5.9, "effective_density_of_valence_states_at_300_K_per_cm3": 3.6e+20, "valence_top_at": "near k = (0.39, 0.28, 0.45)", "distance_to_the_next_valence_band_eV": 0.0}, "structure": {"cell": {"a": 6.116, "b": 5.981, "c": 18.394}, "sites": [["La", "4c", 0.0194, 0.25, 0.1192], ["La", "4c", 0.4775, 0.25, 0.863], ["P", "8d", 0.176, 0.0584, 0.5035], ["Te", "4c", 0.0183, 0.25, 0.3088], ["Te", "4c", 0.4807, 0.25, 0.6796]], "relaxed_in": "r²SCAN+rVV10", "starting_structure": "a calculated one from the Alexandria database"}, "ground_state": {"method": "r²SCAN+rVV10", "program": "dft", "energy_above_hull_meV_per_atom": 15, "magnetic_order": "none"}, "notes_on_the_results": {"notes": ["Two bands meet at the conduction bottom, to within 5 meV.", "HSE06 puts the conduction bottom at Γ, so the electrons' masses may differ from these.", "The remaining notes are on the crystal's structure and ground state.", "Learned potentials relaxed some other structures of this formula and put them higher, and DFT didn't calculate them, so one may still be lower."]}, "run_times": {"this_property": ["r²SCAN+rVV10 single point with band energies, 7 runs (24 atoms, 32 k-points): from 10 s (bands at 2 k-points) to 1.8 min (bands at 320 k-points) on 16 vCPUs (AMD EPYC), summing to 6.7 min.", "BoltzTraP2, band interpolation and Boltzmann transport (24 atoms, 10 bands, 634 irreducible k-points): 11 s on 4 vCPUs (Intel Xeon).", "Together these used 1.8 vCPU-hours."]}}